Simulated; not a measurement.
{"formula": "NiPtSe4", "space_group": "P2/m", "property": "surface energy and work function", "of": {"face": "(1 0 0)", "termination": "Se, with Se at 0.09 Å and NiPt at 1.30 Å beneath it as cut"}, "method": {"name": "r²SCAN+rVV10 on a slab", "program": "dft", "known_error": "In our r²SCAN tests on four faces of Fe and Ni, work functions were 0.25 to 1.0 eV too low, and Fe's mean surface energy matched measurement; other magnets' are untested."}, "notes": ["The slab was started in the crystal's magnetic order, and no other was tried at the face.", "The surface stress is rough: in our test on one face of a metal, it went from 0.8 to 1.9 N/m with the mesh and the thickness.", "Layers, chains or molecules can stay where the learned potential left them, with forces under the limit, so the outer atoms' moves are unsure.", "The cut breaks no bond between nearest neighbours.", "The slab is bare and stoichiometric. A learned potential (PET-OMat) chose its cut and starting positions, from which r²SCAN+rVV10 relaxed it. A reconstruction may have been missed, and no other thickness was tried.", "The values leave out spin–orbit coupling."], "caution": "The crystal's structure or ground state is in some doubt; see the notes after the results.", "structure": {"cell": {"a": 5.066, "b": 3.649, "c": 6.319, "beta": 90.2}, "sites": [["Ni", "1a", 0, 0, 0], ["Pt", "1f", 0, 0.5, 0.5], ["Se", "2m", 0.2576, 0, 0.6758], ["Se", "2n", 0.2402, 0.5, 0.1562]], "relaxed_in": "r²SCAN+rVV10", "starting_structure": "a calculated one from the Alexandria database", "slab": {"atoms": 18, "thickness_A": 15.2, "surface_cell": {"a": 3.65, "b": 6.32, "gamma": 90.0}}}, "values": {"surface_energy_J_per_m2": 0.25, "cleavage_energy_meV_per_A2": 31.3, "work_function_eV": 5.22, "tensile_surface_stress_averaged_over_directions_N_per_m": 0.9, "outer_atoms_move_out_from_slab_middle_A": {"Se": -0.01}}, "ground_state": {"method": "r²SCAN+rVV10", "program": "dft", "energy_above_hull_meV_per_atom": 19, "magnetic_order": "ferromagnetic", "kind_of_order_is_decided_in_this_method": false}, "notes_on_the_results": {"notes": ["The remaining notes are on the crystal's structure and ground state.", "The magnetic order is undecided, since the lowest states are too close to rank with confidence. DFT often gives a metal weak moments that the real one lacks, so this one's may not be real."]}, "run_times": {"this_property": ["The learned potential PET-OMat, first guess at the structure, which DFT may not use (6 atoms): 7 s on 4 vCPUs (Intel Xeon).", "The learned potential PET-OMat, screening and relaxations of candidate slabs (at most 96 atoms, 13 faces): 2.7 min on 16 vCPUs (AMD EPYC).", "r²SCAN+rVV10 relaxation in a fixed cell (18 atoms, 60 k-points, spin-polarised, cell with vacuum, 4 steps): 73 s on 16 vCPUs (Intel Xeon).", "r²SCAN+rVV10 single point, 2 runs (spin-polarised): 67 s (6 atoms, 1,755 k-points) and 2.2 min (18 atoms, 135 k-points, cell with vacuum) on 16 vCPUs (Intel Xeon).", "Together these used 1.9 vCPU-hours."]}}